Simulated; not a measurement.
{"formula": "CsKSnO3", "space_group": "C2/c", "property": "refractive index and optical absorption", "method": {"name": "r²SCAN by independent particles, moved to HSE06's gap, without excitons, local fields, phonons or spin–orbit coupling", "program": "dft", "known_error": "In our tests on 54 crystals with direct gaps over 1.2 eV, it missed the refractive index measured below the gap by 3% on average, while Abbe numbers were about a quarter too high, and absorption near the edge was often only half the measured."}, "notes": ["The onsets share the error of HSE06's gap. In our tests on 31 oxides and halides of Zn, Cd, Ga, In, Ge, Sn or Sb, HSE06's gap was nearly always narrower than the measured one, by 0.55 eV on average.", "The remaining notes are on the crystal's structure and ground state.", "The gap in r²SCAN is typically 20 to 30% too narrow, by our tests."], "values": {"refractive_index_at_long_wavelengths": 1.76, "electronic_permittivity": 3.09, "refractive_index_at_589_nm": 1.79, "refractive_index_at_589_nm_by_polarisation": {"along a": 1.76, "along b": 1.8, "perpendicular to the ab plane": 1.81}, "birefringence_at_long_wavelengths": 0.051, "birefringence_at_589_nm": 0.057, "abbe_number": 33, "onset_of_direct_absorption_at_1_per_μm_eV": 4.09, "onset_above_band_gap_eV": 0.28, "onset_of_direct_absorption_at_10_per_μm_eV": 5.0, "direct_absorption_at_589_nm_per_μm": 0, "efficiency_of_an_ideal_solar_cell_0.5_μm_thick_by_direct_absorption_percent": 0.1}, "structure": {"cell": {"a": 6.435, "b": 12.554, "c": 5.864, "beta": 97.98}, "sites": [["Cs", "4e", 0, 0.2407, 0.25], ["K", "4e", 0, 0.9129, 0.25], ["Sn", "4e", 0, 0.5503, 0.25], ["O", "4e", 0, 0.7049, 0.25], ["O", "8f", 0.2004, 0.4733, 0.4953]], "relaxed_in": "r²SCAN", "starting_structure": "a calculated one from the Alexandria database"}, "ground_state": {"method": "r²SCAN", "program": "dft", "energy_above_hull_meV_per_atom": 0, "magnetic_order": "none"}, "notes_on_the_results": {"notes": ["Every transition is moved up by 1.00 eV, which makes the least direct gap 3.84 eV, as in HSE06. The band gap in HSE06 is 3.81 eV, and without phonons nothing is absorbed between the two.", "The transition across r²SCAN's least direct gap, at Γ, is weak: its Kane energy 2|p|²/m is 0.53 eV, as a mean over polarisations. That is summed over the 2 transitions within about 0.03 eV of the lowest. The first transition at that point whose mean Kane energy is 1 eV or more lies 0.95 eV higher.", "Some polarisation reaches 1 per μm at 3.87 eV, and at 4.54 eV all of them do, a spread of 0.67 eV. The first polarisation lies at 4° from c and the last along b, 90° apart.", "Up to 11 eV, the mean ε₂, smoothed by 0.1 eV, has peaks of 1.6 at 5.9 eV, 2.6 at 8.9 eV and 2.8 at 10.5 eV."]}, "run_times": {"this_property": ["HSE06 single point with band energies (12 atoms, 45 k-points, bands at 6 k-points): 20 s on 16 vCPUs (Intel Xeon).", "r²SCAN single point with independent-particle optics (12 atoms, 80 k-points, 96 bands, k·p interpolation between the k-points): 53 s on 4 vCPUs (Intel Xeon).", "r²SCAN single point with independent-particle optics (12 atoms, 80 k-points, 1 k-point for the optics, 22 empty bands): 26 s on 4 vCPUs (Intel Xeon).", "Together these used 11 vCPU-minutes."]}}